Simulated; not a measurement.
{"series": "Si3H8* → SiH3SiH2SiH2* + H* on δ-Ni₂Si(100)", "what_changes": "the layer that covers the face", "about": "These values are gathered from the members' own records, and the series may have further members that aren't given here. A pair of members is compared in the methods that have both. The methods disagree on it if two put it in opposite orders, each by more than any stated margin, and it's otherwise too close to tell if one is within that margin. Signs are counted likewise. A percentage is null where the mean size is within the margin. Agreement between methods doesn't show that they're right.", "quantities": [{"quantity": "the top above the free molecule, in eV", "methods_and_checks": ["Plane-wave PAW DFT. rev-vdW-DF2 made the structures and vibrations, from starts that learned potentials proposed, and r²SCAN+rVV10, optB88-vdW and RPBE are single points on those structures. optB88-vdW is close kin to rev-vdW-DF2, so their agreement shows little. RPBE has no dispersion, so it binds large fragments too weakly, to the slab and to each other. A star marks what is adsorbed. Energies are electronic, with no zero-point energy unless they say so. PET-MAD ran with D3 dispersion. A covered cell keeps its whole layer, and no barrier to getting through that is counted. Against 15 barriers of small molecules on Ru, Rh, Ir and NiAl, derived from measurements (three are those of functionals that match molecular beams, one of them RPBE), the mean absolute error was 0.41 eV (46% of the mean size) in rev-vdW-DF2, 0.50 (55%) in r²SCAN+rVV10, 0.35 (39%) in optB88-vdW and 0.16 (18%) in RPBE. On average rev-vdW-DF2 put the 7 from the gas 0.56 eV (77%) too low, the 5 splittings on the surface 0.29 eV (31%) too low and the 3 recombinations 0.28 eV (22%) too high. In rev-vdW-DF2, 29 differences between them of over 0.2 eV (0.87 on average) were 58% off, and 86% had the right sign. So rev-vdW-DF2 missed our pass mark (0.2 eV and 25%, with differences under 50% off and 85% right in sign). RPBE met it. Trends between faces are barely tested. No measured case had a halogen, a precursor or a large ligand, or was on Mo or a silicide. That check is of clean faces. Among spectators only two values were checked, water's binding among O on Ru and CO's barrier to burning among O on Rh (with 0.44 of a layer, against the measured 0.5), and the mean absolute error was 0.18 eV (20% of the mean size) in rev-vdW-DF2, 0.33 (37%) in r²SCAN+rVV10, 0.18 (21%) in optB88-vdW and 0.27 (30%) in RPBE. These are too few for a pass."], "members": [{"member": "none", "rev-vdW-DF2": -3.47, "r²SCAN+rVV10": -3.92, "optB88-vdW": -3.18, "RPBE": -2.19}, {"member": "CH2CHCH2*, 3 in the cell, or 2.9 a nm²", "note": "Its own record lists doubts. ", "rev-vdW-DF2": -1.78, "r²SCAN+rVV10": -2.22, "optB88-vdW": -1.52, "RPBE": 0.07}, {"member": "PF3*, 3 in the cell, or 2.9 a nm²", "note": "Its own record lists doubts. ", "rev-vdW-DF2": -3.0, "r²SCAN+rVV10": -3.38, "optB88-vdW": -2.84, "RPBE": -1.15}, {"member": "CO*, 6 in the cell, or 5.7 a nm²", "note": "Its own record lists doubts. ", "rev-vdW-DF2": -1.39, "r²SCAN+rVV10": -1.64, "optB88-vdW": -1.4, "RPBE": -0.06}, {"member": "Cl*, 6 in the cell, or 5.7 a nm²", "note": "Its own record lists doubts.", "rev-vdW-DF2": -1.41, "r²SCAN+rVV10": -1.84, "optB88-vdW": -1.16, "RPBE": 0.45}, {"member": "Si*, 14 in the cell, or 13.4 a nm²", "note": "Its own record lists doubts.", "rev-vdW-DF2": -0.05, "r²SCAN+rVV10": -0.25, "optB88-vdW": -0.01, "RPBE": 0.98}], "agreement": {"margin": 0.05, "all methods but RPBE": {"on_each_member's_sign": {"agree": 5, "disagree": 0, "too_close_to_tell": 1}, "on_each_pair's_order": {"agree": 14, "disagree": 1}}, "all methods": {"on_each_member's_sign": {"agree": 3, "disagree": 3}, "on_each_pair's_order": {"agree": 13, "disagree": 2}}, "r²SCAN+rVV10 against rev-vdW-DF2": {"on_each_member's_sign": {"agree": 5, "disagree": 0, "too_close_to_tell": 1}, "on_each_pair's_order": {"agree": 14, "disagree": 0, "too_close_to_tell": 1}, "mean_difference": -0.358, "mean_absolute_difference_as_percent_of_the_mean_size": 19.4, "mean_absolute_difference_in_changes_between_members_as_percent_of_their_mean_size": 8.4}, "optB88-vdW against rev-vdW-DF2": {"on_each_member's_sign": {"agree": 5, "disagree": 0, "too_close_to_tell": 1}, "on_each_pair's_order": {"agree": 14, "disagree": 0, "too_close_to_tell": 1}, "mean_difference": 0.165, "mean_absolute_difference_as_percent_of_the_mean_size": 9.1, "mean_absolute_difference_in_changes_between_members_as_percent_of_their_mean_size": 10.1}, "RPBE against rev-vdW-DF2": {"on_each_member's_sign": {"agree": 3, "disagree": 2, "too_close_to_tell": 1}, "on_each_pair's_order": {"agree": 13, "disagree": 1, "too_close_to_tell": 1}, "mean_difference": 1.53, "mean_absolute_difference_as_percent_of_the_mean_size": 82.9, "mean_absolute_difference_in_changes_between_members_as_percent_of_their_mean_size": 28.6}}}]}